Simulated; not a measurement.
{"series": "Films of ScCu2 (space group I4/mmm) with diffuse faces", "what_changes": "the face and the current's direction", "about": "These values are gathered from the members' own records, and the series may have further members that aren't given here. A pair of members is compared in the methods that have both. The methods disagree on it if two put it in opposite orders, each by more than any stated margin, and it's otherwise too close to tell if one is within that margin. Signs are counted likewise. A percentage is null where the mean size is within the margin. Agreement between methods doesn't show that they're right.", "quantities": [{"quantity": "the resistivity at 10 nm and 295 K, in µΩ cm", "methods_and_checks": ["Plane-wave PAW DFT, on perfect crystals, each at its functional's own 0 K lattice. Each film or square line is a flawless single crystal at 295 K, with the bulk's bands, and with walls that are assumed to scatter every electron diffusely. Grain boundaries, liners, surface states and confinement are left out, so the narrowest widths only show that model's limit. It's solved in the relaxation-time approximation, in which each state takes the transport time of the nearest patch of the Fermi surface in the bulk's full Boltzmann solution for scattering by phonons. A mean is over 192 evenly spread orientations, as for long grains in series. This model passed its lab check on elemental metals' films. With diffuse faces the main method differed from 16 measured rises in resistivity of thin single-crystal films, of 6 elemental metals and nearly all from one laboratory, by 39% on average (12 too low), where our limit for passing is 50%, and gave about half of the one magnet's. It differed from 12 less certain values by a factor of 1.5 on average. An earlier study of this model missed a stricter limit on more films. Lines are unchecked. No compound has a firm check. The indices count a conventional cell whose a, b and c are 3.27, 3.27 and 8.33 Å."], "members": [{"member": "(001), with the current along [100]", "r²SCAN": 16.3, "PBEsol": 15.5, "RPBE": 16.6}, {"member": "(001), with the current at right angles to [100]", "r²SCAN": 16.3, "PBEsol": 15.5, "RPBE": 16.6}, {"member": "(100), with the current along [010]", "r²SCAN": 16.1, "PBEsol": 15.3, "RPBE": 16.3}, {"member": "(100), with the current at right angles to [010]", "r²SCAN": 21.6, "PBEsol": 20.7, "RPBE": 19.5}, {"member": "(110), with the current along [1-10]", "r²SCAN": 21.1, "PBEsol": 19.8, "RPBE": 21.3}, {"member": "(110), with the current at right angles to [1-10]", "r²SCAN": 23.5, "PBEsol": 22.6, "RPBE": 21.7}, {"member": "(101), with the current along [010]", "r²SCAN": 16.6, "PBEsol": 15.8, "RPBE": 16.9}, {"member": "(101), with the current at right angles to [010]", "r²SCAN": 22.4, "PBEsol": 21.4, "RPBE": 20.8}, {"member": "(111), with the current along [1-10]", "r²SCAN": 20.7, "PBEsol": 19.4, "RPBE": 20.8}, {"member": "(111), with the current at right angles to [1-10]", "r²SCAN": 22.4, "PBEsol": 21.5, "RPBE": 20.6}], "agreement": {"margin": 0.2, "all methods": {"on_each_member's_sign": {"agree": 10, "disagree": 0}, "on_each_pair's_order": {"agree": 35, "disagree": 4, "too_close_to_tell": 6}}, "PBEsol against r²SCAN": {"on_each_member's_sign": {"agree": 10, "disagree": 0}, "on_each_pair's_order": {"agree": 41, "disagree": 0, "too_close_to_tell": 4}, "mean_difference": -0.95, "mean_absolute_difference_as_percent_of_the_mean_size": 4.8, "mean_absolute_difference_in_changes_between_members_as_percent_of_their_mean_size": 6.0}, "RPBE against r²SCAN": {"on_each_member's_sign": {"agree": 10, "disagree": 0}, "on_each_pair's_order": {"agree": 35, "disagree": 4, "too_close_to_tell": 6}, "mean_difference": -0.59, "mean_absolute_difference_as_percent_of_the_mean_size": 4.4, "mean_absolute_difference_in_changes_between_members_as_percent_of_their_mean_size": 33.7}}}]}